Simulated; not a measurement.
{"series": "XPS lines: interstitial H in a stack of Al₀.₂₅Ga₀.₇₅N on GaN(0001), by its depth at interface 1, the Ga face, (0001), of GaN under Al₀.₂₅Ga₀.₇₅N", "what_changes": "its depth. The atom with the hole differs too, as each member says", "about": "These values are gathered from the members' own records, and the series may have further members that aren't given here. A pair of members is compared in the methods that have both. The methods disagree on it if two put it in opposite orders, each by more than any stated margin, and it's otherwise too close to tell if one is within that margin. Signs are counted likewise. A percentage is null where the mean size is within the margin. Agreement between methods doesn't show that they're right.", "quantities": [{"quantity": "the change that the defect makes in an atom's Ga 2p binding energy, in eV, with the defect in charge −1", "methods_and_checks": ["XPS binding energies by ΔSCF in VASP 6.6.1, with plane waves to 420 eV and PAW potentials, in the screened hybrid HSE06, the meta-GGA r²SCAN and the GGA PBEsol, each self-consistent. A binding energy is the total energy with one core electron taken from one atom, less the ground state's, with the atoms held. The valence electrons relax about the hole. The hole is spherical and has no spin, and the other core electrons are frozen, so there are no multiplets, spin–orbit splittings, satellites or widths. The structures were relaxed beforehand in our DFT code's HSE06. The runs have the one k-point (¼, ¼, ¼). The electron leaves the cell, and the hole's periodic images are removed by this study's own solution of Komsa and Pasquarello's model, with the layers' calculated optical permittivities. That leaves a lone hole at its nearest interface, with the thick layer on each side going on for ever, and with any layer of under 8.5 Å between them as it is. No layer has free carriers. The defect has the lowest form that a search found near its site, from starts that were built by rule or proposed by learned potentials. It's named as it was built, and its bonds show what it became. Only a few of the added and near atoms have a hole. Most near ones were picked for a bond to an added atom or for the largest change of their potential in our DFT code, so they aren't typical. Each charge has the spin that a search for lower electronic states found in our DFT code, and keeps it with the hole. Of the charges that stayed at the defect, those given are up to three that HSE06 has lowest as the Fermi level crosses the gap of GaN, with the one at its top, and the neutral one of a bare O vacancy. None under −4 was tried, and those over +4 only for some impurities and added protons. The defect's own images are removed by that model too, with static permittivities, and its cell is lined up with the clean stack at the far atoms. Each binding energy is calculated as a difference from the same line in a gas. A shift uses no measured value. The valence edge of GaN is its bulk's, at the layer's middle in the clean stack, in each functional's own bands, and a crystal's includes spin–orbit coupling. Its distance from this cell's last filled level is our DFT code's, with r²SCAN's for PBEsol. A measurement from the Fermi level is higher by that level's height over the edge. Against measurements, this study's HSE06 values (r²SCAN's at metals) were off on average by 0.32 eV (28.4%) in 55 shifts of atoms at interfaces or defects (with the right sign in 50 of the 51 of 0.3 eV or more), 0.33 eV (12.1%) in 16 shifts between layers (with the right sign in 16 of the 16 of 0.3 eV or more) and 0.42 eV (42% of a typical shift of 1 eV) in 38 lines counted from another element's or from a metal's Fermi level. Our marks are 25% with nine right signs in ten for each of the first two groups, and 0.5 eV for the third. By those, the first misses. Without GeO₂'s values, whose miss led us to change Ge's PAW file, the first group was 0.29 eV (26.6%) off, and the first misses. 49 more measured values have no calculated one. A measured peak's assignment to a bonding is itself often inferred, and some were measured on another shell, as Ga's and Ge's 3d. Of the shifts in the first two groups, Ga's 6 were 0.39 eV (55%) off, too small. As a test of the frozen core, HSE06's shifts between gas molecules were set against all-electron ΔSCF in PySCF: Ga 2p was, on average over 2 shifts, 0.08 eV (5%) too large. Each value is one atom's, in one small model, and atoms of one bonding differ by a few tenths of an eV in a glass. The core is frozen but for the hole."], "members": [{"member": "interstitial H, 5.5 Å into the GaN from interface 1: Ga61, 3.8 Å from the defect's centre, with bonds to four N", "HSE06": -0.46, "r²SCAN": -0.44, "PBEsol": -0.42}, {"member": "interstitial H, 5.5 Å into the GaN from interface 1: Ga81, bonded to the added H, with bonds to four N and one H", "HSE06": -0.7, "r²SCAN": -0.7, "PBEsol": -0.67}, {"member": "interstitial H, 2.9 Å into the GaN from interface 1: Ga125, bonded to the added H, with bonds to four N and one H", "HSE06": -0.7, "r²SCAN": -0.69, "PBEsol": -0.67}, {"member": "interstitial H, 2.9 Å into the GaN from interface 1: Ga81, 3.8 Å from the defect's centre, with bonds to four N", "HSE06": -0.46, "r²SCAN": -0.44, "PBEsol": -0.42}, {"member": "interstitial H, 2.9 Å into the GaN from interface 1: Ga117, bonded to the added H, with bonds to four N and one H", "HSE06": -0.7, "r²SCAN": -0.7, "PBEsol": -0.67}, {"member": "interstitial H, 2.3 Å into the Al₀.₂₅Ga₀.₇₅N from interface 1: Ga145, 3.8 Å from the defect's centre, with bonds to four N", "HSE06": -0.44, "r²SCAN": -0.43, "PBEsol": -0.4}, {"member": "interstitial H, 2.3 Å into the Al₀.₂₅Ga₀.₇₅N from interface 1: Ga185, bonded to the added H, with bonds to four N and one H", "HSE06": -0.72, "r²SCAN": -0.72, "PBEsol": -0.7}, {"member": "interstitial H, 4.8 Å into the Al₀.₂₅Ga₀.₇₅N from interface 1: Ga213, bonded to the added H, with bonds to four N and one H", "HSE06": -0.7, "r²SCAN": -0.7, "PBEsol": -0.67}, {"member": "interstitial H, 4.8 Å into the Al₀.₂₅Ga₀.₇₅N from interface 1: Ga217, bonded to the added H, with bonds to four N and one H", "HSE06": -0.7, "r²SCAN": -0.7, "PBEsol": -0.67}], "agreement": {"margin": 0.1, "all methods": {"on_each_member's_sign": {"agree": 9, "disagree": 0}, "on_each_pair's_order": {"agree": 18, "disagree": 0, "too_close_to_tell": 18}}, "r²SCAN against HSE06": {"on_each_member's_sign": {"agree": 9, "disagree": 0}, "on_each_pair's_order": {"agree": 18, "disagree": 0, "too_close_to_tell": 18}, "mean_difference": 0.00667, "mean_absolute_difference_as_percent_of_the_mean_size": 1.1, "mean_absolute_difference_in_changes_between_members_as_percent_of_their_mean_size": 7.3}, "PBEsol against HSE06": {"on_each_member's_sign": {"agree": 9, "disagree": 0}, "on_each_pair's_order": {"agree": 18, "disagree": 0, "too_close_to_tell": 18}, "mean_difference": 0.0322, "mean_absolute_difference_as_percent_of_the_mean_size": 5.2, "mean_absolute_difference_in_changes_between_members_as_percent_of_their_mean_size": 5.6}}}, {"quantity": "the change that the defect makes in an atom's N 1s binding energy, in eV, with the defect in charge −1", "methods_and_checks": ["XPS binding energies by ΔSCF in VASP 6.6.1, with plane waves to 420 eV and PAW potentials, in the screened hybrid HSE06, the meta-GGA r²SCAN and the GGA PBEsol, each self-consistent. A binding energy is the total energy with one core electron taken from one atom, less the ground state's, with the atoms held. The valence electrons relax about the hole. The hole is spherical and has no spin, and the other core electrons are frozen, so there are no multiplets, spin–orbit splittings, satellites or widths. The structures were relaxed beforehand in our DFT code's HSE06. The runs have the one k-point (¼, ¼, ¼). The electron leaves the cell, and the hole's periodic images are removed by this study's own solution of Komsa and Pasquarello's model, with the layers' calculated optical permittivities. That leaves a lone hole at its nearest interface, with the thick layer on each side going on for ever, and with any layer of under 8.5 Å between them as it is. No layer has free carriers. The defect has the lowest form that a search found near its site, from starts that were built by rule or proposed by learned potentials. It's named as it was built, and its bonds show what it became. Only a few of the added and near atoms have a hole. Most near ones were picked for a bond to an added atom or for the largest change of their potential in our DFT code, so they aren't typical. Each charge has the spin that a search for lower electronic states found in our DFT code, and keeps it with the hole. Of the charges that stayed at the defect, those given are up to three that HSE06 has lowest as the Fermi level crosses the gap of GaN, with the one at its top, and the neutral one of a bare O vacancy. None under −4 was tried, and those over +4 only for some impurities and added protons. The defect's own images are removed by that model too, with static permittivities, and its cell is lined up with the clean stack at the far atoms. Each binding energy is calculated as a difference from the same line in a gas, and put on an absolute scale by the measured N 1s at 405.56 eV in NH₃ (as given in Huang, J. Chem. Theory Comput., 20, 7990, 2024). A shift uses no measured value. The valence edge of GaN is its bulk's, at the layer's middle in the clean stack, in each functional's own bands, and a crystal's includes spin–orbit coupling. Its distance from this cell's last filled level is our DFT code's, with r²SCAN's for PBEsol. A measurement from the Fermi level is higher by that level's height over the edge. Against measurements, this study's HSE06 values (r²SCAN's at metals) were off on average by 0.32 eV (28.4%) in 55 shifts of atoms at interfaces or defects (with the right sign in 50 of the 51 of 0.3 eV or more), 0.33 eV (12.1%) in 16 shifts between layers (with the right sign in 16 of the 16 of 0.3 eV or more) and 0.42 eV (42% of a typical shift of 1 eV) in 38 lines counted from another element's or from a metal's Fermi level. Our marks are 25% with nine right signs in ten for each of the first two groups, and 0.5 eV for the third. By those, the first misses. Without GeO₂'s values, whose miss led us to change Ge's PAW file, the first group was 0.29 eV (26.6%) off, and the first misses. 49 more measured values have no calculated one. A measured peak's assignment to a bonding is itself often inferred, and some were measured on another shell, as Ga's and Ge's 3d. As a test of the frozen core, HSE06's shifts between gas molecules were set against all-electron ΔSCF in PySCF: N 1s was, on average over 5 shifts, 0.07 eV (2%) off. Each value is one atom's, in one small model, and atoms of one bonding differ by a few tenths of an eV in a glass. The core is frozen but for the hole."], "members": [{"member": "interstitial H, 5.5 Å into the GaN from interface 1: N77, 2.4 Å from the defect's centre, with bonds to four Ga", "HSE06": -0.81, "r²SCAN": -0.79, "PBEsol": -0.75}, {"member": "interstitial H, 2.9 Å into the GaN from interface 1: N97, 2.4 Å from the defect's centre, with bonds to four Ga", "note": "Another record of it has -0.75 in PBEsol.", "HSE06": -0.81, "r²SCAN": -0.79, "PBEsol": -0.74}, {"member": "interstitial H, 2.9 Å into the GaN from interface 1: N133, 2.3 Å from the defect's centre, with bonds to four Ga", "HSE06": -0.59, "r²SCAN": -0.57, "PBEsol": -0.54}, {"member": "interstitial H, 2.3 Å into the Al₀.₂₅Ga₀.₇₅N from interface 1: N161, 2.4 Å from the defect's centre, with bonds to four Ga", "HSE06": -0.75, "r²SCAN": -0.73, "PBEsol": -0.69}, {"member": "interstitial H, 2.3 Å into the Al₀.₂₅Ga₀.₇₅N from interface 1: N193, 3.9 Å from the defect's centre, with bonds to three Ga and one Al", "HSE06": -0.3, "r²SCAN": -0.28, "PBEsol": -0.27}, {"member": "interstitial H, 4.8 Å into the Al₀.₂₅Ga₀.₇₅N from interface 1: N225, 2.3 Å from the defect's centre, with bonds to three Ga and one Al", "HSE06": -0.56, "r²SCAN": -0.54, "PBEsol": -0.5}], "agreement": {"margin": 0.1, "all methods": {"on_each_member's_sign": {"agree": 6, "disagree": 0}, "on_each_pair's_order": {"agree": 11, "disagree": 0, "too_close_to_tell": 4}}, "r²SCAN against HSE06": {"on_each_member's_sign": {"agree": 6, "disagree": 0}, "on_each_pair's_order": {"agree": 11, "disagree": 0, "too_close_to_tell": 4}, "mean_difference": 0.02, "mean_absolute_difference_as_percent_of_the_mean_size": 3.1, "mean_absolute_difference_in_changes_between_members_as_percent_of_their_mean_size": 0.0}, "PBEsol against HSE06": {"on_each_member's_sign": {"agree": 6, "disagree": 0}, "on_each_pair's_order": {"agree": 11, "disagree": 0, "too_close_to_tell": 4}, "mean_difference": 0.055, "mean_absolute_difference_as_percent_of_the_mean_size": 8.6, "mean_absolute_difference_in_changes_between_members_as_percent_of_their_mean_size": 6.6}}}, {"quantity": "the change that the defect makes in an atom's Ga 2p binding energy, in eV, with the defect in charge +1", "methods_and_checks": ["XPS binding energies by ΔSCF in VASP 6.6.1, with plane waves to 420 eV and PAW potentials, in the screened hybrid HSE06, the meta-GGA r²SCAN and the GGA PBEsol, each self-consistent. A binding energy is the total energy with one core electron taken from one atom, less the ground state's, with the atoms held. The valence electrons relax about the hole. The hole is spherical and has no spin, and the other core electrons are frozen, so there are no multiplets, spin–orbit splittings, satellites or widths. The structures were relaxed beforehand in our DFT code's HSE06. The runs have the one k-point (¼, ¼, ¼). The electron leaves the cell, and the hole's periodic images are removed by this study's own solution of Komsa and Pasquarello's model, with the layers' calculated optical permittivities. That leaves a lone hole at its nearest interface, with the thick layer on each side going on for ever, and with any layer of under 8.5 Å between them as it is. No layer has free carriers. The defect has the lowest form that a search found near its site, from starts that were built by rule or proposed by learned potentials. It's named as it was built, and its bonds show what it became. Only a few of the added and near atoms have a hole. Most near ones were picked for a bond to an added atom or for the largest change of their potential in our DFT code, so they aren't typical. Each charge has the spin that a search for lower electronic states found in our DFT code, and keeps it with the hole. Of the charges that stayed at the defect, those given are up to three that HSE06 has lowest as the Fermi level crosses the gap of GaN, with the one at its top, and the neutral one of a bare O vacancy. None under −4 was tried, and those over +4 only for some impurities and added protons. The defect's own images are removed by that model too, with static permittivities, and its cell is lined up with the clean stack at the far atoms. Each binding energy is calculated as a difference from the same line in a gas. A shift uses no measured value. The valence edge of GaN is its bulk's, at the layer's middle in the clean stack, in each functional's own bands, and a crystal's includes spin–orbit coupling. Its distance from this cell's last filled level is our DFT code's, with r²SCAN's for PBEsol. A measurement from the Fermi level is higher by that level's height over the edge. Against measurements, this study's HSE06 values (r²SCAN's at metals) were off on average by 0.32 eV (28.4%) in 55 shifts of atoms at interfaces or defects (with the right sign in 50 of the 51 of 0.3 eV or more), 0.33 eV (12.1%) in 16 shifts between layers (with the right sign in 16 of the 16 of 0.3 eV or more) and 0.42 eV (42% of a typical shift of 1 eV) in 38 lines counted from another element's or from a metal's Fermi level. Our marks are 25% with nine right signs in ten for each of the first two groups, and 0.5 eV for the third. By those, the first misses. Without GeO₂'s values, whose miss led us to change Ge's PAW file, the first group was 0.29 eV (26.6%) off, and the first misses. 49 more measured values have no calculated one. A measured peak's assignment to a bonding is itself often inferred, and some were measured on another shell, as Ga's and Ge's 3d. Of the shifts in the first two groups, Ga's 6 were 0.39 eV (55%) off, too small. As a test of the frozen core, HSE06's shifts between gas molecules were set against all-electron ΔSCF in PySCF: Ga 2p was, on average over 2 shifts, 0.08 eV (5%) too large. Each value is one atom's, in one small model, and atoms of one bonding differ by a few tenths of an eV in a glass. The core is frozen but for the hole."], "members": [{"member": "interstitial H, 5.0 Å into the GaN from interface 1: Ga125, 2.4 Å from the defect's centre, with bonds to four N", "HSE06": 0.42, "r²SCAN": 0.4, "PBEsol": 0.36}, {"member": "interstitial H, 5.0 Å into the GaN from interface 1: Ga81, 2.0 Å from the defect's centre, with bonds to three N", "HSE06": 1.15, "r²SCAN": 1.09, "PBEsol": 1.04}, {"member": "interstitial H, 2.4 Å into the GaN from interface 1: Ga117, bonded to the added H, with bonds to three N and one H", "HSE06": 1.16, "r²SCAN": 1.1, "PBEsol": 1.04}, {"member": "interstitial H, 0.2 Å into the Al₀.₂₅Ga₀.₇₅N from interface 1: Ga145, bonded to the added H, with bonds to three N and one H", "HSE06": 1.18, "r²SCAN": 1.12, "PBEsol": 1.06}, {"member": "interstitial H, 2.7 Å into the Al₀.₂₅Ga₀.₇₅N from interface 1: Ga185, 3.4 Å from the defect's centre, with bonds to four N", "HSE06": 0.32, "r²SCAN": 0.3, "PBEsol": 0.29}, {"member": "interstitial H, 5.3 Å into the Al₀.₂₅Ga₀.₇₅N from interface 1: Ga213, 3.4 Å from the defect's centre, with bonds to four N", "HSE06": 0.32, "r²SCAN": 0.3, "PBEsol": 0.28}, {"member": "interstitial H, 5.3 Å into the Al₀.₂₅Ga₀.₇₅N from interface 1: Ga217, 3.4 Å from the defect's centre, with bonds to four N", "HSE06": 0.32, "r²SCAN": 0.3, "PBEsol": 0.29}, {"member": "interstitial H, 5.4 Å into the GaN from interface 2: Ga61, 2.0 Å from the defect's centre, with bonds to three N", "HSE06": 1.15, "r²SCAN": 1.1, "PBEsol": 1.05}, {"member": "interstitial H, 5.4 Å into the GaN from interface 2: Ga81, 2.4 Å from the defect's centre, with bonds to four N", "HSE06": 0.41, "r²SCAN": 0.39, "PBEsol": 0.36}], "agreement": {"margin": 0.1, "all methods": {"on_each_member's_sign": {"agree": 9, "disagree": 0}, "on_each_pair's_order": {"agree": 20, "disagree": 0, "too_close_to_tell": 16}}, "r²SCAN against HSE06": {"on_each_member's_sign": {"agree": 9, "disagree": 0}, "on_each_pair's_order": {"agree": 20, "disagree": 0, "too_close_to_tell": 16}, "mean_difference": -0.0367, "mean_absolute_difference_as_percent_of_the_mean_size": 5.1, "mean_absolute_difference_in_changes_between_members_as_percent_of_their_mean_size": 4.7}, "PBEsol against HSE06": {"on_each_member's_sign": {"agree": 9, "disagree": 0}, "on_each_pair's_order": {"agree": 20, "disagree": 0, "too_close_to_tell": 16}, "mean_difference": -0.0733, "mean_absolute_difference_as_percent_of_the_mean_size": 10.3, "mean_absolute_difference_in_changes_between_members_as_percent_of_their_mean_size": 9.8}}}, {"quantity": "the change that the defect makes in an atom's N 1s binding energy, in eV, with the defect in charge +1", "methods_and_checks": ["XPS binding energies by ΔSCF in VASP 6.6.1, with plane waves to 420 eV and PAW potentials, in the screened hybrid HSE06, the meta-GGA r²SCAN and the GGA PBEsol, each self-consistent. A binding energy is the total energy with one core electron taken from one atom, less the ground state's, with the atoms held. The valence electrons relax about the hole. The hole is spherical and has no spin, and the other core electrons are frozen, so there are no multiplets, spin–orbit splittings, satellites or widths. The structures were relaxed beforehand in our DFT code's HSE06. The runs have the one k-point (¼, ¼, ¼). The electron leaves the cell, and the hole's periodic images are removed by this study's own solution of Komsa and Pasquarello's model, with the layers' calculated optical permittivities. That leaves a lone hole at its nearest interface, with the thick layer on each side going on for ever, and with any layer of under 8.5 Å between them as it is. No layer has free carriers. The defect has the lowest form that a search found near its site, from starts that were built by rule or proposed by learned potentials. It's named as it was built, and its bonds show what it became. Only a few of the added and near atoms have a hole. Most near ones were picked for a bond to an added atom or for the largest change of their potential in our DFT code, so they aren't typical. Each charge has the spin that a search for lower electronic states found in our DFT code, and keeps it with the hole. Of the charges that stayed at the defect, those given are up to three that HSE06 has lowest as the Fermi level crosses the gap of GaN, with the one at its top, and the neutral one of a bare O vacancy. None under −4 was tried, and those over +4 only for some impurities and added protons. The defect's own images are removed by that model too, with static permittivities, and its cell is lined up with the clean stack at the far atoms. Each binding energy is calculated as a difference from the same line in a gas, and put on an absolute scale by the measured N 1s at 405.56 eV in NH₃ (as given in Huang, J. Chem. Theory Comput., 20, 7990, 2024). A shift uses no measured value. The valence edge of GaN is its bulk's, at the layer's middle in the clean stack, in each functional's own bands, and a crystal's includes spin–orbit coupling. Its distance from this cell's last filled level is our DFT code's, with r²SCAN's for PBEsol. A measurement from the Fermi level is higher by that level's height over the edge. Against measurements, this study's HSE06 values (r²SCAN's at metals) were off on average by 0.32 eV (28.4%) in 55 shifts of atoms at interfaces or defects (with the right sign in 50 of the 51 of 0.3 eV or more), 0.33 eV (12.1%) in 16 shifts between layers (with the right sign in 16 of the 16 of 0.3 eV or more) and 0.42 eV (42% of a typical shift of 1 eV) in 38 lines counted from another element's or from a metal's Fermi level. Our marks are 25% with nine right signs in ten for each of the first two groups, and 0.5 eV for the third. By those, the first misses. Without GeO₂'s values, whose miss led us to change Ge's PAW file, the first group was 0.29 eV (26.6%) off, and the first misses. 49 more measured values have no calculated one. A measured peak's assignment to a bonding is itself often inferred, and some were measured on another shell, as Ga's and Ge's 3d. As a test of the frozen core, HSE06's shifts between gas molecules were set against all-electron ΔSCF in PySCF: N 1s was, on average over 5 shifts, 0.07 eV (2%) off. Each value is one atom's, in one small model, and atoms of one bonding differ by a few tenths of an eV in a glass. The core is frozen but for the hole."], "members": [{"member": "interstitial H, 5.0 Å into the GaN from interface 1: N97, bonded to the added H, with bonds to three Ga and one H", "HSE06": 1.26, "r²SCAN": 1.25, "PBEsol": 1.09}, {"member": "interstitial H, 2.4 Å into the GaN from interface 1: N133, bonded to the added H, with bonds to three Ga and one H", "HSE06": 1.27, "r²SCAN": 1.26, "PBEsol": 1.09}, {"member": "interstitial H, 2.4 Å into the GaN from interface 1: N97, 2.7 Å from the defect's centre, with bonds to four Ga", "HSE06": 0.58, "r²SCAN": 0.55, "PBEsol": 0.53}, {"member": "interstitial H, 0.2 Å into the Al₀.₂₅Ga₀.₇₅N from interface 1: N161, bonded to the added H, with bonds to three Ga and one H", "HSE06": 1.27, "r²SCAN": 1.26, "PBEsol": 1.09}, {"member": "interstitial H, 2.7 Å into the Al₀.₂₅Ga₀.₇₅N from interface 1: N193, bonded to the added H, with bonds to three Ga and one H", "HSE06": 1.26, "r²SCAN": 1.27, "PBEsol": 1.12}, {"member": "interstitial H, 5.3 Å into the Al₀.₂₅Ga₀.₇₅N from interface 1: N225, bonded to the added H, with bonds to three Ga and one H", "HSE06": 1.26, "r²SCAN": 1.27, "PBEsol": 1.13}, {"member": "interstitial H, 5.4 Å into the GaN from interface 2: N77, bonded to the added H, with bonds to three Ga and one H", "HSE06": 1.27, "r²SCAN": 1.25, "PBEsol": 1.09}], "agreement": {"margin": 0.1, "all methods": {"on_each_member's_sign": {"agree": 7, "disagree": 0}, "on_each_pair's_order": {"agree": 6, "disagree": 0, "too_close_to_tell": 15}}, "r²SCAN against HSE06": {"on_each_member's_sign": {"agree": 7, "disagree": 0}, "on_each_pair's_order": {"agree": 6, "disagree": 0, "too_close_to_tell": 15}, "mean_difference": -0.00857, "mean_absolute_difference_as_percent_of_the_mean_size": 1.2, "mean_absolute_difference_in_changes_between_members_as_percent_of_their_mean_size": 8.6}, "PBEsol against HSE06": {"on_each_member's_sign": {"agree": 7, "disagree": 0}, "on_each_pair's_order": {"agree": 6, "disagree": 0, "too_close_to_tell": 15}, "mean_difference": -0.147, "mean_absolute_difference_as_percent_of_the_mean_size": 12.6, "mean_absolute_difference_in_changes_between_members_as_percent_of_their_mean_size": 25.2}}}, {"quantity": "the change that the defect makes in an atom's Al 2p binding energy, in eV, with the defect in charge +1", "methods_and_checks": ["XPS binding energies by ΔSCF in VASP 6.6.1, with plane waves to 420 eV and PAW potentials, in the screened hybrid HSE06, the meta-GGA r²SCAN and the GGA PBEsol, each self-consistent. A binding energy is the total energy with one core electron taken from one atom, less the ground state's, with the atoms held. The valence electrons relax about the hole. The hole is spherical and has no spin, and the other core electrons are frozen, so there are no multiplets, spin–orbit splittings, satellites or widths. The structures were relaxed beforehand in our DFT code's HSE06. The runs have the one k-point (¼, ¼, ¼). The electron leaves the cell, and the hole's periodic images are removed by this study's own solution of Komsa and Pasquarello's model, with the layers' calculated optical permittivities. That leaves a lone hole at its nearest interface, with the thick layer on each side going on for ever, and with any layer of under 8.5 Å between them as it is. No layer has free carriers. The defect has the lowest form that a search found near its site, from starts that were built by rule or proposed by learned potentials. It's named as it was built, and its bonds show what it became. Only a few of the added and near atoms have a hole. Most near ones were picked for a bond to an added atom or for the largest change of their potential in our DFT code, so they aren't typical. Each charge has the spin that a search for lower electronic states found in our DFT code, and keeps it with the hole. Of the charges that stayed at the defect, those given are up to three that HSE06 has lowest as the Fermi level crosses the gap of GaN, with the one at its top, and the neutral one of a bare O vacancy. None under −4 was tried, and those over +4 only for some impurities and added protons. The defect's own images are removed by that model too, with static permittivities, and its cell is lined up with the clean stack at the far atoms. Each binding energy is calculated as a difference from the same line in a gas, and put on an absolute scale by the measured Al 2p at 79.33 eV in Al(C₅H₇O₂)₃ (as given in Schaaf, Lawrence Berkeley Laboratory preprint LBL-4176, 1975, on an old scale that is probably about 0.2 eV low). A shift uses no measured value. The valence edge of GaN is its bulk's, at the layer's middle in the clean stack, in each functional's own bands, and a crystal's includes spin–orbit coupling. Its distance from this cell's last filled level is our DFT code's, with r²SCAN's for PBEsol. A measurement from the Fermi level is higher by that level's height over the edge. Against measurements, this study's HSE06 values (r²SCAN's at metals) were off on average by 0.32 eV (28.4%) in 55 shifts of atoms at interfaces or defects (with the right sign in 50 of the 51 of 0.3 eV or more), 0.33 eV (12.1%) in 16 shifts between layers (with the right sign in 16 of the 16 of 0.3 eV or more) and 0.42 eV (42% of a typical shift of 1 eV) in 38 lines counted from another element's or from a metal's Fermi level. Our marks are 25% with nine right signs in ten for each of the first two groups, and 0.5 eV for the third. By those, the first misses. Without GeO₂'s values, whose miss led us to change Ge's PAW file, the first group was 0.29 eV (26.6%) off, and the first misses. 49 more measured values have no calculated one. A measured peak's assignment to a bonding is itself often inferred, and some were measured on another shell, as Ga's and Ge's 3d. As a test of the frozen core, HSE06's shifts between gas molecules were set against all-electron ΔSCF in PySCF: Al 2p was, on average over 2 shifts, 0.15 eV (12%) off. Each value is one atom's, in one small model, and atoms of one bonding differ by a few tenths of an eV in a glass. The core is frozen but for the hole."], "members": [{"member": "interstitial H, 0.2 Å into the Al₀.₂₅Ga₀.₇₅N from interface 1: Al180, 3.9 Å from the defect's centre, with bonds to four N", "HSE06": 0.27, "r²SCAN": 0.26, "PBEsol": 0.25}, {"member": "interstitial H, 2.7 Å into the Al₀.₂₅Ga₀.₇₅N from interface 1: Al177, 2.0 Å from the defect's centre, with bonds to four N", "HSE06": 0.98, "r²SCAN": 0.93, "PBEsol": 0.88}, {"member": "interstitial H, 5.3 Å into the Al₀.₂₅Ga₀.₇₅N from interface 1: Al209, 2.0 Å from the defect's centre, with bonds to four N", "HSE06": 0.98, "r²SCAN": 0.93, "PBEsol": 0.88}], "agreement": {"margin": 0.1, "all methods": {"on_each_member's_sign": {"agree": 3, "disagree": 0}, "on_each_pair's_order": {"agree": 2, "disagree": 0, "too_close_to_tell": 1}}, "r²SCAN against HSE06": {"on_each_member's_sign": {"agree": 3, "disagree": 0}, "on_each_pair's_order": {"agree": 2, "disagree": 0, "too_close_to_tell": 1}, "mean_difference": -0.0367, "mean_absolute_difference_as_percent_of_the_mean_size": 4.9, "mean_absolute_difference_in_changes_between_members_as_percent_of_their_mean_size": 5.6}, "PBEsol against HSE06": {"on_each_member's_sign": {"agree": 3, "disagree": 0}, "on_each_pair's_order": {"agree": 2, "disagree": 0, "too_close_to_tell": 1}, "mean_difference": -0.0733, "mean_absolute_difference_as_percent_of_the_mean_size": 9.9, "mean_absolute_difference_in_changes_between_members_as_percent_of_their_mean_size": 11.3}}}, {"quantity": "the change that the defect makes in an atom's Al 2p binding energy, in eV, with the defect in charge −1", "methods_and_checks": ["XPS binding energies by ΔSCF in VASP 6.6.1, with plane waves to 420 eV and PAW potentials, in the screened hybrid HSE06, the meta-GGA r²SCAN and the GGA PBEsol, each self-consistent. A binding energy is the total energy with one core electron taken from one atom, less the ground state's, with the atoms held. The valence electrons relax about the hole. The hole is spherical and has no spin, and the other core electrons are frozen, so there are no multiplets, spin–orbit splittings, satellites or widths. The structures were relaxed beforehand in our DFT code's HSE06. The runs have the one k-point (¼, ¼, ¼). The electron leaves the cell, and the hole's periodic images are removed by this study's own solution of Komsa and Pasquarello's model, with the layers' calculated optical permittivities. That leaves a lone hole at its nearest interface, with the thick layer on each side going on for ever, and with any layer of under 8.5 Å between them as it is. No layer has free carriers. The defect has the lowest form that a search found near its site, from starts that were built by rule or proposed by learned potentials. It's named as it was built, and its bonds show what it became. Only a few of the added and near atoms have a hole. Most near ones were picked for a bond to an added atom or for the largest change of their potential in our DFT code, so they aren't typical. Each charge has the spin that a search for lower electronic states found in our DFT code, and keeps it with the hole. Of the charges that stayed at the defect, those given are up to three that HSE06 has lowest as the Fermi level crosses the gap of GaN, with the one at its top, and the neutral one of a bare O vacancy. None under −4 was tried, and those over +4 only for some impurities and added protons. The defect's own images are removed by that model too, with static permittivities, and its cell is lined up with the clean stack at the far atoms. Each binding energy is calculated as a difference from the same line in a gas, and put on an absolute scale by the measured Al 2p at 79.33 eV in Al(C₅H₇O₂)₃ (as given in Schaaf, Lawrence Berkeley Laboratory preprint LBL-4176, 1975, on an old scale that is probably about 0.2 eV low). A shift uses no measured value. The valence edge of GaN is its bulk's, at the layer's middle in the clean stack, in each functional's own bands, and a crystal's includes spin–orbit coupling. Its distance from this cell's last filled level is our DFT code's, with r²SCAN's for PBEsol. A measurement from the Fermi level is higher by that level's height over the edge. Against measurements, this study's HSE06 values (r²SCAN's at metals) were off on average by 0.32 eV (28.4%) in 55 shifts of atoms at interfaces or defects (with the right sign in 50 of the 51 of 0.3 eV or more), 0.33 eV (12.1%) in 16 shifts between layers (with the right sign in 16 of the 16 of 0.3 eV or more) and 0.42 eV (42% of a typical shift of 1 eV) in 38 lines counted from another element's or from a metal's Fermi level. Our marks are 25% with nine right signs in ten for each of the first two groups, and 0.5 eV for the third. By those, the first misses. Without GeO₂'s values, whose miss led us to change Ge's PAW file, the first group was 0.29 eV (26.6%) off, and the first misses. 49 more measured values have no calculated one. A measured peak's assignment to a bonding is itself often inferred, and some were measured on another shell, as Ga's and Ge's 3d. As a test of the frozen core, HSE06's shifts between gas molecules were set against all-electron ΔSCF in PySCF: Al 2p was, on average over 2 shifts, 0.15 eV (12%) off. Each value is one atom's, in one small model, and atoms of one bonding differ by a few tenths of an eV in a glass. The core is frozen but for the hole."], "members": [{"member": "interstitial H, 2.3 Å into the Al₀.₂₅Ga₀.₇₅N from interface 1: Al180, bonded to the added H, with bonds to four N and one H", "HSE06": -0.65, "r²SCAN": -0.63, "PBEsol": -0.62}, {"member": "interstitial H, 2.3 Å into the Al₀.₂₅Ga₀.₇₅N from interface 1: Al177, 3.8 Å from the defect's centre, with bonds to four N", "HSE06": -0.53, "r²SCAN": -0.51, "PBEsol": -0.48}, {"member": "interstitial H, 4.8 Å into the Al₀.₂₅Ga₀.₇₅N from interface 1: Al209, bonded to the added H, with bonds to four N and one H", "HSE06": -0.63, "r²SCAN": -0.61, "PBEsol": -0.6}], "agreement": {"margin": 0.1, "all methods": {"on_each_member's_sign": {"agree": 3, "disagree": 0}, "on_each_pair's_order": {"agree": 1, "disagree": 0, "too_close_to_tell": 2}}, "r²SCAN against HSE06": {"on_each_member's_sign": {"agree": 3, "disagree": 0}, "on_each_pair's_order": {"agree": 1, "disagree": 0, "too_close_to_tell": 2}, "mean_difference": 0.02, "mean_absolute_difference_as_percent_of_the_mean_size": 3.3, "mean_absolute_difference_in_changes_between_members_as_percent_of_their_mean_size": null}, "PBEsol against HSE06": {"on_each_member's_sign": {"agree": 3, "disagree": 0}, "on_each_pair's_order": {"agree": 1, "disagree": 0, "too_close_to_tell": 2}, "mean_difference": 0.0367, "mean_absolute_difference_as_percent_of_the_mean_size": 6.1, "mean_absolute_difference_in_changes_between_members_as_percent_of_their_mean_size": null}}}]}